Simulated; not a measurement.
{"series": "Core levels of the products of the adsorption of BuSH on the metals, nitrides and oxides that meet in selective deposition", "what_changes": "the surface", "about": "These values are gathered from the members' own records, and the series may have further members that aren't given here. A pair of members is compared in the methods that have both. The methods disagree on it if two put it in opposite orders, each by more than any stated margin, and it's otherwise too close to tell if one is within that margin. Signs are counted likewise. A percentage is null where the mean size is within the margin. Agreement between methods doesn't show that they're right.", "quantities": [{"quantity": "S 2p3/2 binding energy from the Fermi level, in eV", "methods_and_checks": ["Plane-wave PAW DFT in VASP 6.6.1, as the difference of total energies with and without a core hole, corrected on a surface for the hole's periodic images. Each functional takes the same structure, which r²SCAN+rVV10 in our DFT code relaxed, mostly from a learned potential's proposal. Each element's binding energies are tied to one measured line, so the functionals' agreement on their size shows little, and it's their changes between members that test them. The runs have a frozen core, and on our test molecules r²SCAN's 2p shifts of Al, Si, P and S were on average 6 to 7% larger than all-electron PySCF's, by up to 0.6 eV, and some metals' were off by as large a share or more. A small shift whose initial- and final-state parts nearly cancel can be off by a larger one. A member with unlike atoms of an element gives the sort that its note names. Unless the quantity names an element, that atom can be of another element from one member to the next, as the one that binds comes first. Outside metals each face has its own zero, its vacuum level, so a change of binding energy between faces includes that of their potentials, and spectra wouldn't show it as it stands. Members can differ in their site and coverage, and their own records have the known errors."], "members": [{"member": "bare Co(0001)", "note": "2p3/2 of S in C4H9S, bonded to C, and to 3 Co of the surface; its sort is unchecked against measurements", "r²SCAN": 162.04, "RPBE": 162.13, "PBEsol": 162.21}, {"member": "bare Ru(0001)", "note": "2p3/2 of S in C4H9S, bonded to C, and to 3 Ru of the surface; its sort is unchecked against measurements", "r²SCAN": 162.75, "RPBE": 162.8, "PBEsol": 162.88}, {"member": "bare Mo(110)", "note": "2p3/2 of S in C4H9S, bonded to C, and to 3 Mo of the surface; its sort is unchecked against measurements", "r²SCAN": 162.71, "RPBE": 162.75, "PBEsol": 162.82}, {"member": "Mo(110), with half a layer of O in threefold hollows (2×1)", "note": "2p3/2 of S in C4H9S, bonded to C, and to 3 Mo of the surface; its sort is unchecked against measurements", "r²SCAN": 162.26, "RPBE": 162.34, "PBEsol": 162.43}, {"member": "bare W(110)", "note": "2p3/2 of S in C4H9S, bonded to C, and to 3 W of the surface; its sort is unchecked against measurements", "r²SCAN": 162.96, "RPBE": 162.99, "PBEsol": 163.05}], "agreement": {"margin": 0.1, "all methods": {"on_each_member's_sign": {"agree": 5, "disagree": 0}, "on_each_pair's_order": {"agree": 9, "disagree": 0, "too_close_to_tell": 1}}, "RPBE against r²SCAN": {"on_each_member's_sign": {"agree": 5, "disagree": 0}, "on_each_pair's_order": {"agree": 9, "disagree": 0, "too_close_to_tell": 1}, "mean_difference": 0.058, "mean_absolute_difference_as_percent_of_the_mean_size": 0.0, "mean_absolute_difference_in_changes_between_members_as_percent_of_their_mean_size": 6.9}, "PBEsol against r²SCAN": {"on_each_member's_sign": {"agree": 5, "disagree": 0}, "on_each_pair's_order": {"agree": 9, "disagree": 0, "too_close_to_tell": 1}, "mean_difference": 0.134, "mean_absolute_difference_as_percent_of_the_mean_size": 0.1, "mean_absolute_difference_in_changes_between_members_as_percent_of_their_mean_size": 9.4}}}, {"quantity": "shift from free BuSH's S bonded to H and C, in eV", "methods_and_checks": ["Plane-wave PAW DFT in VASP 6.6.1, as the difference of total energies with and without a core hole, corrected on a surface for the hole's periodic images. Each functional takes the same structure, which r²SCAN+rVV10 in our DFT code relaxed, mostly from a learned potential's proposal. Each element's binding energies are tied to one measured line, so the functionals' agreement on their size shows little, and it's their changes between members that test them. The runs have a frozen core, and on our test molecules r²SCAN's 2p shifts of Al, Si, P and S were on average 6 to 7% larger than all-electron PySCF's, by up to 0.6 eV, and some metals' were off by as large a share or more. A small shift whose initial- and final-state parts nearly cancel can be off by a larger one. A member with unlike atoms of an element gives the sort that its note names. Unless the quantity names an element, that atom can be of another element from one member to the next, as the one that binds comes first. Outside metals each face has its own zero, its vacuum level, so a change of binding energy between faces includes that of their potentials, and spectra wouldn't show it as it stands. Members can differ in their site and coverage, and their own records have the known errors."], "members": [{"member": "bare Co(0001)", "note": "2p3/2 of S in C4H9S, bonded to C, and to 3 Co of the surface; counted from free BuSH's S bonded to H and C; its sort is unchecked against measurements", "r²SCAN": -1.99, "RPBE": -2.1, "PBEsol": -1.78}, {"member": "bare Ru(0001)", "note": "2p3/2 of S in C4H9S, bonded to C, and to 3 Ru of the surface; counted from free BuSH's S bonded to H and C; its sort is unchecked against measurements", "r²SCAN": -1.24, "RPBE": -1.35, "PBEsol": -1.03}, {"member": "bare Mo(110)", "note": "2p3/2 of S in C4H9S, bonded to C, and to 3 Mo of the surface; counted from free BuSH's S bonded to H and C; its sort is unchecked against measurements", "r²SCAN": -1.7, "RPBE": -1.82, "PBEsol": -1.53}, {"member": "Mo(110), with half a layer of O in threefold hollows (2×1)", "note": "2p3/2 of S in C4H9S, bonded to C, and to 3 Mo of the surface; counted from free BuSH's S bonded to H and C; its sort is unchecked against measurements", "r²SCAN": -1.69, "RPBE": -1.77, "PBEsol": -1.5}, {"member": "bare W(110)", "note": "2p3/2 of S in C4H9S, bonded to C, and to 3 W of the surface; counted from free BuSH's S bonded to H and C; its sort is unchecked against measurements", "r²SCAN": -1.17, "RPBE": -1.34, "PBEsol": -1.12}], "agreement": {"margin": 0.1, "all methods": {"on_each_member's_sign": {"agree": 5, "disagree": 0}, "on_each_pair's_order": {"agree": 8, "disagree": 0, "too_close_to_tell": 2}}, "RPBE against r²SCAN": {"on_each_member's_sign": {"agree": 5, "disagree": 0}, "on_each_pair's_order": {"agree": 8, "disagree": 0, "too_close_to_tell": 2}, "mean_difference": -0.118, "mean_absolute_difference_as_percent_of_the_mean_size": 7.6, "mean_absolute_difference_in_changes_between_members_as_percent_of_their_mean_size": 9.0}, "PBEsol against r²SCAN": {"on_each_member's_sign": {"agree": 5, "disagree": 0}, "on_each_pair's_order": {"agree": 8, "disagree": 0, "too_close_to_tell": 2}, "mean_difference": 0.166, "mean_absolute_difference_as_percent_of_the_mean_size": 10.7, "mean_absolute_difference_in_changes_between_members_as_percent_of_their_mean_size": 17.1}}}, {"quantity": "C 1s binding energy from the Fermi level, in eV", "methods_and_checks": ["Plane-wave PAW DFT in VASP 6.6.1, as the difference of total energies with and without a core hole, corrected on a surface for the hole's periodic images. Each functional takes the same structure, which r²SCAN+rVV10 in our DFT code relaxed, mostly from a learned potential's proposal. Each element's binding energies are tied to one measured line, so the functionals' agreement on their size shows little, and it's their changes between members that test them. The runs have a frozen core, and on our test molecules r²SCAN's 2p shifts of Al, Si, P and S were on average 6 to 7% larger than all-electron PySCF's, by up to 0.6 eV, and some metals' were off by as large a share or more. A small shift whose initial- and final-state parts nearly cancel can be off by a larger one. A member with unlike atoms of an element gives the sort that its note names. Unless the quantity names an element, that atom can be of another element from one member to the next, as the one that binds comes first. Outside metals each face has its own zero, its vacuum level, so a change of binding energy between faces includes that of their potentials, and spectra wouldn't show it as it stands. Members can differ in their site and coverage, and their own records have the known errors."], "members": [{"member": "bare Co(0001)", "note": "1s of C in C4H9S, bonded to 2 H, C and S; its sort is unchecked against measurements", "r²SCAN": 284.69, "RPBE": 284.63, "PBEsol": 284.65}, {"member": "bare Ru(0001)", "note": "1s of C in C4H9S, bonded to 2 H, C and S; its sort is unchecked against measurements", "r²SCAN": 284.87, "RPBE": 284.87, "PBEsol": 284.9}, {"member": "bare Mo(110)", "note": "1s of C in C4H9S, bonded to 2 H, C and S; its sort is unchecked against measurements", "r²SCAN": 284.82, "RPBE": 284.81, "PBEsol": 284.83}, {"member": "Mo(110), with half a layer of O in threefold hollows (2×1)", "note": "1s of C in C4H9S, bonded to 2 H, C and S; its sort is unchecked against measurements", "r²SCAN": 284.63, "RPBE": 284.63, "PBEsol": 284.67}, {"member": "bare W(110)", "note": "1s of C in C4H9S, bonded to 2 H, C and S; its sort is unchecked against measurements", "r²SCAN": 284.93, "RPBE": 284.92, "PBEsol": 284.96}], "agreement": {"margin": 0.1, "all methods": {"on_each_member's_sign": {"agree": 5, "disagree": 0}, "on_each_pair's_order": {"agree": 7, "disagree": 0, "too_close_to_tell": 3}}, "RPBE against r²SCAN": {"on_each_member's_sign": {"agree": 5, "disagree": 0}, "on_each_pair's_order": {"agree": 7, "disagree": 0, "too_close_to_tell": 3}, "mean_difference": -0.016, "mean_absolute_difference_as_percent_of_the_mean_size": 0.0, "mean_absolute_difference_in_changes_between_members_as_percent_of_their_mean_size": 16.7}, "PBEsol against r²SCAN": {"on_each_member's_sign": {"agree": 5, "disagree": 0}, "on_each_pair's_order": {"agree": 7, "disagree": 0, "too_close_to_tell": 3}, "mean_difference": 0.014, "mean_absolute_difference_as_percent_of_the_mean_size": 0.0, "mean_absolute_difference_in_changes_between_members_as_percent_of_their_mean_size": 23.1}}}, {"quantity": "shift from free BuSH's C bonded to 2 H, C and S, in eV", "methods_and_checks": ["Plane-wave PAW DFT in VASP 6.6.1, as the difference of total energies with and without a core hole, corrected on a surface for the hole's periodic images. Each functional takes the same structure, which r²SCAN+rVV10 in our DFT code relaxed, mostly from a learned potential's proposal. Each element's binding energies are tied to one measured line, so the functionals' agreement on their size shows little, and it's their changes between members that test them. The runs have a frozen core, and on our test molecules r²SCAN's 2p shifts of Al, Si, P and S were on average 6 to 7% larger than all-electron PySCF's, by up to 0.6 eV, and some metals' were off by as large a share or more. A small shift whose initial- and final-state parts nearly cancel can be off by a larger one. A member with unlike atoms of an element gives the sort that its note names. Unless the quantity names an element, that atom can be of another element from one member to the next, as the one that binds comes first. Outside metals each face has its own zero, its vacuum level, so a change of binding energy between faces includes that of their potentials, and spectra wouldn't show it as it stands. Members can differ in their site and coverage, and their own records have the known errors."], "members": [{"member": "bare Co(0001)", "note": "1s of C in C4H9S, bonded to 2 H, C and S; counted from free BuSH's C bonded to 2 H, C and S; its sort is unchecked against measurements", "r²SCAN": -1.58, "RPBE": -1.8, "PBEsol": -1.58}, {"member": "bare Ru(0001)", "note": "1s of C in C4H9S, bonded to 2 H, C and S; counted from free BuSH's C bonded to 2 H, C and S; its sort is unchecked against measurements", "r²SCAN": -1.37, "RPBE": -1.47, "PBEsol": -1.26}, {"member": "bare Mo(110)", "note": "1s of C in C4H9S, bonded to 2 H, C and S; counted from free BuSH's C bonded to 2 H, C and S; its sort is unchecked against measurements", "r²SCAN": -1.83, "RPBE": -1.96, "PBEsol": -1.76}, {"member": "Mo(110), with half a layer of O in threefold hollows (2×1)", "note": "1s of C in C4H9S, bonded to 2 H, C and S; counted from free BuSH's C bonded to 2 H, C and S; its sort is unchecked against measurements", "r²SCAN": -1.56, "RPBE": -1.68, "PBEsol": -1.5}, {"member": "bare W(110)", "note": "1s of C in C4H9S, bonded to 2 H, C and S; counted from free BuSH's C bonded to 2 H, C and S; its sort is unchecked against measurements", "r²SCAN": -1.44, "RPBE": -1.6, "PBEsol": -1.45}], "agreement": {"margin": 0.1, "all methods": {"on_each_member's_sign": {"agree": 5, "disagree": 0}, "on_each_pair's_order": {"agree": 7, "disagree": 0, "too_close_to_tell": 3}}, "RPBE against r²SCAN": {"on_each_member's_sign": {"agree": 5, "disagree": 0}, "on_each_pair's_order": {"agree": 7, "disagree": 0, "too_close_to_tell": 3}, "mean_difference": -0.146, "mean_absolute_difference_as_percent_of_the_mean_size": 9.4, "mean_absolute_difference_in_changes_between_members_as_percent_of_their_mean_size": 26.4}, "PBEsol against r²SCAN": {"on_each_member's_sign": {"agree": 5, "disagree": 0}, "on_each_pair's_order": {"agree": 7, "disagree": 0, "too_close_to_tell": 3}, "mean_difference": 0.046, "mean_absolute_difference_as_percent_of_the_mean_size": 3.2, "mean_absolute_difference_in_changes_between_members_as_percent_of_their_mean_size": 29.2}}}, {"quantity": "shift from free BuSH's C bonded to 2 H and 2 C, in eV", "methods_and_checks": ["Plane-wave PAW DFT in VASP 6.6.1, as the difference of total energies with and without a core hole, corrected on a surface for the hole's periodic images. Each functional takes the same structure, which r²SCAN+rVV10 in our DFT code relaxed, mostly from a learned potential's proposal. Each element's binding energies are tied to one measured line, so the functionals' agreement on their size shows little, and it's their changes between members that test them. The runs have a frozen core, and on our test molecules r²SCAN's 2p shifts of Al, Si, P and S were on average 6 to 7% larger than all-electron PySCF's, by up to 0.6 eV, and some metals' were off by as large a share or more. A small shift whose initial- and final-state parts nearly cancel can be off by a larger one. A member with unlike atoms of an element gives the sort that its note names. Unless the quantity names an element, that atom can be of another element from one member to the next, as the one that binds comes first. Outside metals each face has its own zero, its vacuum level, so a change of binding energy between faces includes that of their potentials, and spectra wouldn't show it as it stands. Members can differ in their site and coverage, and their own records have the known errors."], "members": [{"member": "bare Co(0001)", "note": "1s of C in C4H9S, bonded to 2 H and 2 C; counted from free BuSH's C bonded to 2 H and 2 C (the mean of 2 such atoms, at 290.67 eV in r²SCAN); its own record has a doubt; its sort is unchecked against measurements. With a hole in every cell the work function is under 2 eV, so the species probably draws too many electrons.", "r²SCAN": -1.01, "RPBE": -1.16, "PBEsol": -1.04}, {"member": "bare Ru(0001)", "note": "1s of C in C4H9S, bonded to 2 H and 2 C; counted from free BuSH's C bonded to 2 H and 2 C (the mean of 2 such atoms, at 290.67 eV in r²SCAN); its sort is unchecked against measurements", "r²SCAN": -1.12, "RPBE": -1.25, "PBEsol": -1.12}, {"member": "bare Mo(110)", "note": "1s of C in C4H9S, bonded to 2 H and 2 C; the mean of 1 at -1.21 and 1 at -0.97 in r²SCAN; counted from free BuSH's C bonded to 2 H and 2 C (the one at 290.70 eV in r²SCAN, 1.52 and 1.53 Å from its heavy neighbours) and free BuSH's C bonded to 2 H and 2 C (the one at 290.65 eV in r²SCAN, 1.52 and 1.53 Å from its heavy neighbours); its sort is unchecked against measurements", "r²SCAN": -1.09, "RPBE": -1.2, "PBEsol": -1.09}, {"member": "Mo(110), with half a layer of O in threefold hollows (2×1)", "note": "1s of C in C4H9S, bonded to 2 H and 2 C; counted from free BuSH's C bonded to 2 H and 2 C (the mean of 2 such atoms, at 290.67 eV in r²SCAN); its own record has a doubt; its sort is unchecked against measurements. With a hole in every cell the work function is under 2 eV, so the species probably draws too many electrons.", "r²SCAN": -0.9, "RPBE": -0.95, "PBEsol": -0.86}, {"member": "bare W(110)", "note": "1s of C in C4H9S, bonded to 2 H and 2 C; counted from free BuSH's C bonded to 2 H and 2 C (the mean of 2 such atoms, at 290.67 eV in r²SCAN); its sort is unchecked against measurements", "r²SCAN": -0.95, "RPBE": -1.12, "PBEsol": -1.04}], "agreement": {"margin": 0.1, "all methods": {"on_each_member's_sign": {"agree": 5, "disagree": 0}, "on_each_pair's_order": {"agree": 3, "disagree": 0, "too_close_to_tell": 7}}, "RPBE against r²SCAN": {"on_each_member's_sign": {"agree": 5, "disagree": 0}, "on_each_pair's_order": {"agree": 4, "disagree": 0, "too_close_to_tell": 6}, "mean_difference": -0.122, "mean_absolute_difference_as_percent_of_the_mean_size": 12.0, "mean_absolute_difference_in_changes_between_members_as_percent_of_their_mean_size": 48.3}, "PBEsol against r²SCAN": {"on_each_member's_sign": {"agree": 5, "disagree": 0}, "on_each_pair's_order": {"agree": 3, "disagree": 0, "too_close_to_tell": 7}, "mean_difference": -0.016, "mean_absolute_difference_as_percent_of_the_mean_size": 3.2, "mean_absolute_difference_in_changes_between_members_as_percent_of_their_mean_size": 50.0}}}, {"quantity": "shift from free BuSH's C bonded to 3 H and C, in eV", "methods_and_checks": ["Plane-wave PAW DFT in VASP 6.6.1, as the difference of total energies with and without a core hole, corrected on a surface for the hole's periodic images. Each functional takes the same structure, which r²SCAN+rVV10 in our DFT code relaxed, mostly from a learned potential's proposal. Each element's binding energies are tied to one measured line, so the functionals' agreement on their size shows little, and it's their changes between members that test them. The runs have a frozen core, and on our test molecules r²SCAN's 2p shifts of Al, Si, P and S were on average 6 to 7% larger than all-electron PySCF's, by up to 0.6 eV, and some metals' were off by as large a share or more. A small shift whose initial- and final-state parts nearly cancel can be off by a larger one. A member with unlike atoms of an element gives the sort that its note names. Unless the quantity names an element, that atom can be of another element from one member to the next, as the one that binds comes first. Outside metals each face has its own zero, its vacuum level, so a change of binding energy between faces includes that of their potentials, and spectra wouldn't show it as it stands. Members can differ in their site and coverage, and their own records have the known errors."], "members": [{"member": "bare Co(0001)", "note": "1s of C in C4H9S, bonded to 3 H and C; counted from free BuSH's C bonded to 3 H and C; its own record has a doubt; its sort is unchecked against measurements. With a hole in every cell the work function is under 2 eV, so the species probably draws too many electrons.", "r²SCAN": -1.11, "RPBE": -1.22, "PBEsol": -1.11}, {"member": "bare Ru(0001)", "note": "1s of C in C4H9S, bonded to 3 H and C; counted from free BuSH's C bonded to 3 H and C; its sort is unchecked against measurements", "r²SCAN": -1.03, "RPBE": -1.15, "PBEsol": -1.04}, {"member": "bare Mo(110)", "note": "1s of C in C4H9S, bonded to 3 H and C; counted from free BuSH's C bonded to 3 H and C; its own record has a doubt; its sort is unchecked against measurements. With a hole in every cell the work function is under 2 eV, so the species probably draws too many electrons.", "r²SCAN": -1.22, "RPBE": -1.33, "PBEsol": -1.24}, {"member": "Mo(110), with half a layer of O in threefold hollows (2×1)", "note": "1s of C in C4H9S, bonded to 3 H and C; counted from free BuSH's C bonded to 3 H and C; its own record has a doubt; its sort is unchecked against measurements. With a hole in every cell the work function is under 2 eV, so the species probably draws too many electrons.", "r²SCAN": -0.86, "RPBE": -0.88, "PBEsol": -0.84}, {"member": "bare W(110)", "note": "1s of C in C4H9S, bonded to 3 H and C; counted from free BuSH's C bonded to 3 H and C; its sort is unchecked against measurements", "r²SCAN": -0.95, "RPBE": -1.09, "PBEsol": -1.02}], "agreement": {"margin": 0.1, "all methods": {"on_each_member's_sign": {"agree": 5, "disagree": 0}, "on_each_pair's_order": {"agree": 6, "disagree": 0, "too_close_to_tell": 4}}, "RPBE against r²SCAN": {"on_each_member's_sign": {"agree": 5, "disagree": 0}, "on_each_pair's_order": {"agree": 7, "disagree": 0, "too_close_to_tell": 3}, "mean_difference": -0.1, "mean_absolute_difference_as_percent_of_the_mean_size": 9.7, "mean_absolute_difference_in_changes_between_members_as_percent_of_their_mean_size": 28.4}, "PBEsol against r²SCAN": {"on_each_member's_sign": {"agree": 5, "disagree": 0}, "on_each_pair's_order": {"agree": 6, "disagree": 0, "too_close_to_tell": 4}, "mean_difference": -0.016, "mean_absolute_difference_as_percent_of_the_mean_size": 2.3, "mean_absolute_difference_in_changes_between_members_as_percent_of_their_mean_size": 22.7}}}, {"quantity": "shift from the substrate's own line, of a surface atom that the species has changed, in eV", "methods_and_checks": ["Plane-wave PAW DFT in VASP 6.6.1, as the difference of total energies with and without a core hole, corrected on a surface for the hole's periodic images. Each functional takes the same structure, which r²SCAN+rVV10 in our DFT code relaxed, mostly from a learned potential's proposal. Each element's binding energies are tied to one measured line, so the functionals' agreement on their size shows little, and it's their changes between members that test them. The runs have a frozen core, and on our test molecules r²SCAN's 2p shifts of Al, Si, P and S were on average 6 to 7% larger than all-electron PySCF's, by up to 0.6 eV, and some metals' were off by as large a share or more. A small shift whose initial- and final-state parts nearly cancel can be off by a larger one. A member with unlike atoms of an element gives the sort that its note names. Unless the quantity names an element, that atom can be of another element from one member to the next, as the one that binds comes first. Outside metals each face has its own zero, its vacuum level, so a change of binding energy between faces includes that of their potentials, and spectra wouldn't show it as it stands. Members can differ in their site and coverage, and their own records have the known errors."], "members": [{"member": "bare Co(0001)", "note": "2p3/2 of surface Co bonded to 9 Co, and to S of the species; its own record has a doubt; its sort is unchecked against measurements", "r²SCAN": -0.13, "RPBE": -0.17, "PBEsol": -0.18}, {"member": "bare Ru(0001)", "note": "3d5/2 of surface Ru bonded to 9 Ru, and to S of the species; its sort is unchecked against measurements", "r²SCAN": -0.28, "RPBE": -0.27, "PBEsol": -0.26}, {"member": "bare Mo(110)", "note": "3d5/2 of surface Mo bonded to 10 Mo, and to S of the species; its sort is unchecked against measurements", "r²SCAN": -0.18, "RPBE": -0.19, "PBEsol": -0.19}, {"member": "Mo(110), with half a layer of O in threefold hollows (2×1)", "note": "3d5/2 of surface Mo bonded to O and 10 Mo, and to S of the species; its sort is unchecked against measurements", "r²SCAN": 0.22, "RPBE": 0.18, "PBEsol": 0.17}, {"member": "bare W(110)", "note": "4f7/2 of surface W bonded to H and 10 W, and to S of the species; its sort is unchecked against measurements", "r²SCAN": -0.12, "RPBE": -0.13, "PBEsol": -0.13}], "agreement": {"margin": 0.1, "all methods": {"on_each_member's_sign": {"agree": 5, "disagree": 0}, "on_each_pair's_order": {"agree": 5, "disagree": 0, "too_close_to_tell": 5}}, "RPBE against r²SCAN": {"on_each_member's_sign": {"agree": 5, "disagree": 0}, "on_each_pair's_order": {"agree": 5, "disagree": 0, "too_close_to_tell": 5}, "mean_difference": -0.018, "mean_absolute_difference_as_percent_of_the_mean_size": 11.8, "mean_absolute_difference_in_changes_between_members_as_percent_of_their_mean_size": 12.3}, "PBEsol against r²SCAN": {"on_each_member's_sign": {"agree": 5, "disagree": 0}, "on_each_pair's_order": {"agree": 5, "disagree": 0, "too_close_to_tell": 5}, "mean_difference": -0.02, "mean_absolute_difference_as_percent_of_the_mean_size": 15.1, "mean_absolute_difference_in_changes_between_members_as_percent_of_their_mean_size": 17.0}}}]}